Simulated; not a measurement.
{"formula": "BAs", "space_group": "F-43m", "property": "the electronic and static permittivities, Born charges and optical vibrations at Γ", "method": {"name": "the dielectric response, starting from the crystal as relaxed in RPBE", "program": "our DFT code", "run_in": "RPBE", "as_run": ["Our DFT code calculated the response to a field and the vibrations at Γ by perturbation theory in RPBE, for the relaxed crystal. The k-mesh may be coarse for the vibrations. It wasn't refined further, since a small error in their forces would change the static permittivity by under 4%."], "by_quantity": ["birefringence: RPBE, of the electrons alone, at long wavelengths; in size", "refractive index: RPBE, of the electrons alone, at long wavelengths"], "in_general": "Perturbation theory gives the electronic permittivity and, except in most magnets, the Born charges. Where it can't take the ground state's functional, another stands in. Harmonic vibrations give the ions' part. Against measurements, r²SCAN's electronic permittivity was typically 5% off (HSE06's 2%), at worst 31% high or 66% low, and the top frequency 3%. Across 120 crystals, r²SCAN's static permittivity was typically 4% off below 20, and 21% above. Our DFT code gives the electrons' response and force constants. A repeat uses VASP. Our own scripts take slopes where runs give only forces or Berry phases, impose symmetry and sum rules, find the modes, and apply Gonze and Lee's formulas."}, "notes": ["Our DFT code calculated the response to a field and the vibrations at Γ by perturbation theory in RPBE, for the relaxed crystal. The k-mesh may be coarse for the vibrations. It wasn't refined further, since a small error in their forces would change the static permittivity by under 4%."], "structure": {"cell": {"a": 4.841}, "sites": [["B", "4a", 0, 0, 0], ["As", "4c", 0.25, 0.25, 0.25]], "relaxed_in": "RPBE", "starting_structure": "a measured one from the Crystallography Open Database"}, "values": {"electronic_permittivity": 9.92, "static_permittivity": 10.0, "refractive_index": 3.15, "birefringence": 0, "lowest_optical_vibration_at_Γ_in_cm⁻¹": 670, "highest_vibration_at_Γ_without_the_longitudinal_shift_in_cm⁻¹": 670, "highest_vibration_at_Γ_with_the_longitudinal_shift_in_cm⁻¹": 672}, "notes_on_the_results": {"notes": ["Electronic permittivity ε∞, with the ions held: 9.92. Well below the gap and above the vibrations, the mean gives a refractive index of 3.150.", "Born charges in e, as means over directions: B −0.39, As +0.39.", "Static permittivity, with the ions free and the cell held: 9.98. The ions' part comes from the vibration at 670 cm⁻¹, whose kinetic energy is 87% B and 13% As.", "Optical vibrations at Γ, without the longitudinal shift, in cm⁻¹: 670* (×3). Those marked * are infrared-active. With the field that a long polar wave brings, the highest frequency in any direction is 672 cm⁻¹."]}, "run_times": {"this_calculation": ["Our DFT code, RPBE DFPT Γ-point phonons, permittivity and Born charges with their ground state (2 atoms, 7×7×7 k-mesh, 8×8×8 k-mesh for the field's response in a reduced basis): 38 s on 4 vCPUs (Intel Xeon)."]}}